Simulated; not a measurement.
{"step": "cyclo[CCHCHCHCH]* → cyclo[CCCHCHCH]* + H*", "face": "ZrSi₂(021)", "about": "Part of a network of reactions for the thermal atomic layer deposition of ZrSi2 on itself. The slab was cut from the crystal at rev-vdW-DF2's lattice (a = 3.698, b = 14.789, c = 3.674 Å), and is 8.9 Å thick, with its lowest 56% of atoms held and Si outermost. In rev-vdW-DF2 it had the lowest surface energy, by only 2.8%, of 36 endings of 9 low-index faces that aren't polar, each in its smallest cell, at chemical potentials midway between those of the film's equilibria with its two neighbouring solids. In rev-vdW-DF2's tests of this slab with Cl, CO and an adatom, a finer k-mesh than the energies' moved an energy of adsorption by up to 0.02 eV (1.3%), a wider cell (where the site was the same) by 0.03 eV (2.3%), and more held layers by 0.10 eV (7.1%), where the percentages are of those energies' mean size. By rev-vdW-DF2's static energies this ending would take up more Si even at the film's Si-poor limit, so a lone fragment here binds to a face that would probably be partly covered.", "method": "Plane-wave PAW DFT in our DFT code. rev-vdW-DF2 made the structures and vibrations, from starts that learned potentials proposed, and r²SCAN+rVV10, optB88-vdW and RPBE are single points on those structures. optB88-vdW is close kin to rev-vdW-DF2, so their agreement shows little, and RPBE has no dispersion, so it binds large fragments too weakly. A star marks what is adsorbed. Each fragment is alone in its cell on a clean face, where a film that grows is crowded and rough. Energies are electronic, with no zero-point energy unless they say so. The slab is Zr18Si36, with its lowest 30 atoms held, in a cell of 0.92 nm² by 25 Å, with a dipole correction. Its k-mesh is 2×2 shifted for structures and 3×3 for energies, which are extrapolated from a Gaussian smearing of 0.2 eV. Each energy had a search for lower electronic states. rev-vdW-DF2's also tested for a magnet, and the other methods have spin only where it found one. Wavenumbers are with the slab held still, so by the reduced mass the stretch of a bond to one of its atoms is too low, by up to about half where that atom is much the lighter. Reactants and products are each at their lowest found, and apart, from runs that aren't among those timed here. Atoms count as bonded within 1.22 times the sum of their covalent radii plus 0.1 Å, and hollows of different stacking aren't told apart.", "search": "The learned potential PET-MAD began 18 scans and 40 guesses with the bonds half made, and refined the lowest, which it also tried at 24 other places. Another learned potential climbed from 32 copies of the lowest tops. DFT tried 3 of the lowest paths, and a lower one may exist. Moves between sites and conformers are taken to be faster than the step. One calculator jumped between all these structures, which is the likely cause of any warning on its trajectory's energy.", "known_errors": ["Against 15 barriers of small molecules on Ru, Rh, Ir and NiAl, derived from measurements (three are those of functionals that match molecular beams, one of them RPBE), the mean absolute error was 0.41 eV (46% of the mean size) in rev-vdW-DF2, 0.50 (55%) in r²SCAN+rVV10, 0.35 (39%) in optB88-vdW and 0.16 (18%) in RPBE. On average rev-vdW-DF2 put the 7 from the gas 0.56 eV (77%) too low, the 5 splittings on the surface 0.29 eV (31%) too low and the 3 recombinations 0.28 eV (22%) too high. In rev-vdW-DF2, 29 differences between them of over 0.2 eV (0.87 on average) were 58% off, and 86% had the right sign. So rev-vdW-DF2 missed our pass mark (0.2 eV and 25%, with differences under 50% off and 85% right in sign). RPBE met it. Trends between faces are barely tested. No measured case had a halogen, a precursor or a large ligand, or was on Mo or a silicide.", "A random 162 steps were searched again on PET-MAD alone, about three times as hard and from another seed. In rev-vdW-DF2 its top was over 0.1 eV lower (about 14% of a typical barrier) in 24, and that much higher in 11. Only 10 of the lower ones were converged saddles that lead to the products, and those were at most 0.5 eV lower.", "As a test of the program alone, VASP made r²SCAN+rVV10 single points on the same structures for 1099 steps of smaller fragments without spin. Its barriers differed from our DFT code's by a mean 0.004 eV (0.6% of their mean size), and by at most 0.03."], "outcome": "The top is a saddle that was converged on DFT's forces, with a negative curvature along its mode. DFT relaxations from its two sides gave the structures before and after it. Those could stop at 0.05 eV/Å, so either may be a shelf and no true minimum.", "top_above_the_reactants_eV": {"rev-vdW-DF2": 0.83, "r²SCAN+rVV10": 0.84, "optB88-vdW": 0.92, "RPBE": 0.87, "range": "0.09 eV, 10% of their mean size (0.09 eV without RPBE)"}, "reaction_energy_eV": {"rev-vdW-DF2": -0.29, "r²SCAN+rVV10": -0.38, "optB88-vdW": -0.27, "RPBE": -0.27, "range": "0.11 eV, 36% of their mean size (0.11 eV without RPBE)", "signs": "agree"}, "rates": {"about": "By transition-state theory, at kT/h over the highest in free energy of the top and the two sides, with no tunnelling, diffusion or count of equivalent paths. Where two fragments meet, a constant is per site, and is to be multiplied by both coverages. The adsorbate's atoms vibrate harmonically on a rigid slab, with imaginary modes and those under 50 cm⁻¹ raised to that, which understates the entropy of what is loosely bound.", "°C": [200, 300, 400], "forward": {"rev-vdW-DF2_zero_point_change_to_the_top_eV": -0.23, "rev-vdW-DF2_prefactor_over_the_top_at_300_°C_per_s": "1.1e+13", "log10_rate_constant_per_s": {"rev-vdW-DF2": [6.5, 7.7, 8.6], "r²SCAN+rVV10": [6.4, 7.7, 8.5], "optB88-vdW": [5.5, 6.9, 7.9], "RPBE": [6.1, 7.4, 8.3], "range": [1.0, 0.8, 0.7], "range_without_RPBE": [1.0, 0.8, 0.7]}}, "backward": {"rev-vdW-DF2_zero_point_change_to_the_top_eV": -0.06, "rev-vdW-DF2_prefactor_over_the_top_at_300_°C_per_s": "4.9e+12", "log10_rate_constant_per_s": {"rev-vdW-DF2": [1.3, 3.3, 4.7], "r²SCAN+rVV10": [0.3, 2.5, 4.0], "optB88-vdW": [0.5, 2.7, 4.2], "RPBE": [1.2, 3.2, 4.6], "range": [1.0, 0.8, 0.7], "range_without_RPBE": [1.0, 0.8, 0.7]}}}, "in_rev-vdW-DF2": {"apart": {"cyclo[CCHCHCHCH]*": "C to 1 Si and 1 Zr; C to 1 Zr (×4)", "cyclo[CCCHCHCH]*": "C to 1 Si and 1 Zr (×2)", "H*": "H to 1 Si and 1 Zr"}, "along_the_path": {"before": {"eV_against_the_top_on_the_structures_mesh": -0.27, "parting_C8–H9_Å": 1.14, "bonded": "C to 1 Si and 1 Zr; C to 1 Si; C to 1 Si and 2 Zr; H to 1 Zr"}, "top": {"eV_against_the_top_on_the_structures_mesh": 0.0, "parting_C8–H9_Å": 1.52, "bonded": "C to 1 Si and 1 Zr; C to 1 Si; C to 1 Si and 2 Zr; H to 1 Si and 1 Zr"}, "after": {"eV_against_the_top_on_the_structures_mesh": -0.41, "parting_C8–H9_Å": 2.54, "bonded": "C to 1 Si and 1 Zr; C to 1 Si; C to 1 Si and 2 Zr; H to 1 Si"}}, "at_the_top": {"bonds_to_the_slab_Å": {"C1–Si(s)": [1.93], "C1–Zr(s)": [2.39], "C6–Si(s)": [2.04], "C8–Si(s)": [2.27], "C8–Zr(s)": [2.43, 2.57], "H9–Si(s)": [1.82], "H9–Zr(s)": [2.07]}, "own_bonds_Å": {"C1–C2": 1.44, "C2–H3": 1.09, "C2–C4": 1.38, "C4–H5": 1.09, "C4–C6": 1.45, "C6–H7": 1.1, "C1–C8": 1.47, "C6–C8": 1.51}, "bader_charge_e": -1.91, "bader_charges_e": {"C1": -0.83, "C2": -0.03, "H3": 0.05, "C4": -0.03, "H5": 0.04, "C6": -0.44, "H7": 0.06, "C8": -0.56, "H9": -0.17}, "work_function_eV": {"clean": 4.95, "with_it": 4.31}, "d_band_centre_of_the_bonded_atoms_when_clean_eV": 1.31, "largest_move_of_a_slab_atom_Å": 0.17, "wavenumbers_cm-1": "1017i 113 179 244 277 288 343 590 608 738 778 798 828 899 923 937 1012 1060 1086 1133 1217 1250 1348 1431 3031 3101 3124", "structure_Å": "C1 0.00 0.00 0.76; C2 -0.75 -0.27 1.97; H3 -0.92 -1.27 2.36; C4 -1.21 0.90 2.54; H5 -1.78 0.97 3.47; C6 -0.82 2.02 1.73; H7 -0.52 2.97 2.19; C8 -0.04 1.46 0.56; H9 1.43 1.84 0.40; Zr(s) -1.36 0.13 -1.20; Si(s) 0.92 -1.24 -0.39; Si(s) -1.94 2.63 0.13; Zr(s) 0.71 3.08 -1.09; Si(s) 2.99 1.64 -0.51"}}, "run_times": ["a search for a fragment's poses with the learned potential PET-MAD (63 atoms): 499 s on 16 vCPUs (AMD EPYC).", "a search for a step's saddles with the learned potential PET-MAD (63 atoms): 382 s on 16 vCPUs (AMD EPYC).", "rev-vdW-DF2 search for a saddle and its ends in our DFT code, with the learned potential PET-MAD choosing the steps (63 atoms): 735 s on 16 vCPUs (Intel Xeon).", "rev-vdW-DF2 relaxation of a slab in our DFT code (54 atoms): 18 s on 16 vCPUs (AMD EPYC).", "rev-vdW-DF2 single point on a slab in our DFT code, with a search for lower electronic states, 3 runs (54 to 63 atoms): 11 to 177 s each on 16 vCPUs (AMD EPYC).", "r²SCAN+rVV10 single point on a slab in our DFT code, with a search for lower electronic states, 2 runs (54 to 63 atoms): 105 to 321 s each on 16 vCPUs (Intel Xeon).", "optB88-vdW single point on a slab in our DFT code, with a search for lower electronic states, 2 runs (54 to 63 atoms): 24 to 50 s each on 16 vCPUs (AMD EPYC, Intel Xeon).", "RPBE single point on a slab in our DFT code, with a search for lower electronic states, 2 runs (54 to 63 atoms): 16 to 18 s each on 16 vCPUs (AMD EPYC).", "searches for saddles and their ends with a learned potential, and not DFT (63 atoms): 21 s on one shared H100.", "rev-vdW-DF2 force constants of an adsorbate by finite differences in our DFT code, 2 runs (63 atoms): 178 to 231 s each on 16 vCPUs (AMD EPYC, Intel Xeon)."]}